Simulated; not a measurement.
{"material": "amorphous SiO₂/largely crystalline HfO₂ with an oxide layer of 50% Li and 50% U", "family": "dipole layers between amorphous silica and largely crystalline hafnia", "design": {"dopant": "Li", "codopant": "U", "share": 50}, "added_cations_1e14_per_cm2": {"Li": 3.63, "U": 3.63}, "method": "Learned potentials made this structure. NEP89 quenched the two films, and PET-MAD relaxed them, and then, with every mass set to 25 u, melted the middle of the stack at 5000 K, held it at 3200 K for 4.5 ps, cooled it to 1400 K in 9 ps and then to 100 K, and relaxed it. r²SCAN at 500 eV (PAW, Γ point, dipole correction) then relaxed it for up to 12 steps, towards 0.12 eV/Å. Atoms tagged 0 stayed where the potentials put them, and those tagged 2 moved as one body. The undoped stacks' and crystalline oxides' values were calculated beforehand in the DFT code, with the same PAW files. A threshold shift is the vacuum step of a blank, which is the same stack with a layer of HfO₂, less this stack's.", "check_against_measurements": "This method missed its check: for six elements, differences between mean shifts were 0.32 V off, where 0.25 was allowed and predicting no change gives 0.44. That supports a large change's direction, and not its size. The other quantities are unchecked. No measured shift was compared for Li. No measured shift was compared for U.", "limits": "There is no silicon channel, gate metal or fixed charge, and the layer was put at the interface by hand. The potentials have no explicit long-range electrostatics. PET-MAD's energies favour large dipoles more than r²SCAN's do, so it probably exaggerates differences between layers. The slab's free faces can set its gap. The melt's height is fixed by an assumed volume for each oxide, which the added thickness mostly repeats.", "note": "This is one small glass. Its step scatters from glass to glass by 0.6 to 1.2 V, depending on the layer, so only the mean of many is a prediction. A state's shares are as the DFT code divides it among the atoms, and another division would give other shares.", "zero_of_the_shifts": "The blank only adds HfO₂ to HfO₂, which should shift nothing, yet its vacuum step lies 0.26 ± 0.05 V from that of the stack with no layer, for an unknown cause. So the zero of these shifts is unsure by about that much, and those from the blank were mostly more negative than the measured ones.", "threshold_shift_of_all_cells_V": {"mean": -0.603, "standard_error": 0.077, "cells": 122, "mean_from_the_stack_with_no_layer": -0.338}, "r2SCAN": {"vacuum_step_hafnia_less_silica_eV": -0.937, "slab_gap_eV": 1.472, "highest_filled_state_shares": {"Si": 0.03, "O": 0.93, "Hf": 0.0, "Li": 0.03, "U": 0.0}, "lowest_empty_state_shares": {"Si": 0.0, "O": 0.1, "Hf": 0.0, "Li": 0.0, "U": 0.9}, "threshold_shift_V": -0.98, "largest_force_left_eV_per_angstrom": 1.01, "dopants": {"Li": {"effective_coordination_number": 2.54, "oxygen_bond_angstrom": 1.901, "share_of_its_oxygens_on_Si": 0.44, "share_of_its_oxygens_on_Hf": 0.56}, "U": {"effective_coordination_number": 4.67, "oxygen_bond_angstrom": 2.026, "share_of_its_oxygens_on_Si": 0.29, "share_of_its_oxygens_on_Hf": 0.62}}, "Si_O_Si_bridges": 39, "oxygens_on_one_Si": 18, "O_O_bonds": 0}, "structure_from_the_learned_potentials": {"cell_angstrom": [10.5, 10.5, 29.0], "elements": "Si Si O O Si O Si O O O O O Si O O O Si O O O O Si O O Si O O O O O Si O O O O O O Si O O Si O O O Si O O O O O O Si O Si O O O Si O Si Si O Si Si Si Si Si O Si O Si O O O O Hf O Hf O O Hf O O Hf Hf Hf O Hf Hf O Hf O O O O O O O O Hf Hf O O O Hf Hf O Hf O O O O O Hf O O Hf Hf O O O Hf O O O O O Hf O O O Hf Hf O O O O Hf Hf Hf O O O O O Li O O O U Li O O U O O O O U Li O O Li U O O", "tags": "1110110010101001010011110011100110001110111001110010000001111010000001102221222211111211211112222121222122122211211222111121112111222122112121211111111111111111111111", "positions_angstrom": [[2.476, 6.288, 12.365], [10.496, 4.627, 11.283], [9.468, 7.756, 9.95], [8.092, 8.083, 7.734], [0.206, 2.794, 9.036], [1.311, 9.54, 14.015], [3.524, 4.917, 7.759], [3.116, 3.634, 6.814], [3.257, 0.769, 10.713], [4.098, 6.416, 5.267], [4.168, 3.158, 11.557], [0.769, 2.7, 5.838], [0.84, 8.545, 12.82], [2.774, 8.664, 6.237], [2.64, 6.227, 7.4], [8.657, 10.278, 10.11], [5.498, 5.743, 5.899], [0.44, 4.188, 9.803], [1.29, 6.825, 5.311], [4.812, 10.078, 5.831], [5.183, 9.577, 10.338], [4.444, 4.494, 10.717], [1.161, 5.645, 11.678], [5.124, 1.618, 9.189], [6.309, 0.128, 6.025], [5.06, 5.32, 7.406], [1.602, 7.402, 16.656], [3.843, 5.737, 11.647], [3.575, 4.56, 9.334], [6.863, 2.955, 7.468], [2.055, 2.389, 6.794], [7.636, 2.044, 9.659], [0.195, 2.151, 18.5], [10.346, 6.828, 7.652], [1.585, 2.335, 8.352], [8.13, 5.674, 8.746], [8.296, 1.611, 12.167], [9.283, 9.055, 10.934], [4.877, 0.807, 12.785], [6.619, 6.899, 5.843], [8.68, 1.32, 10.632], [10.16, 1.814, 10.182], [7.024, 6.725, 11.105], [3.594, 10.123, 8.266], [2.75, 7.057, 6.006], [8.93, 5.208, 11.117], [6.073, 4.548, 10.311], [8.164, 8.731, 12.043], [6.418, 1.572, 5.266], [9.166, 7.465, 5.411], [0.196, 9.44, 11.607], [3.431, 10.082, 6.66], [10.021, 4.987, 5.901], [7.791, 7.989, 6.126], [2.642, 0.963, 6.296], [6.151, 4.342, 5.292], [6.517, 0.387, 7.61], [8.951, 4.391, 16.869], [2.239, 7.904, 12.181], [4.342, 0.209, 9.608], [3.75, 1.642, 12.032], [9.66, 3.036, 7.821], [7.448, 5.437, 10.25], [9.029, 7.041, 8.573], [10.364, 6.546, 6.041], [6.956, 3.012, 5.835], [6.589, 1.735, 8.496], [8.534, 3.008, 5.439], [9.867, 3.431, 6.246], [10.374, 3.578, 12.506], [6.029, 8.23, 15.015], [7.341, 9.453, 5.573], [5.993, 7.402, 23.728], [8.386, 9.151, 21.721], [3.186, 0.401, 23.675], [0.396, 6.874, 18.341], [5.664, 2.152, 21.917], [9.802, 0.398, 22.206], [5.993, 0.402, 23.728], [3.136, 9.153, 21.718], [1.552, 0.948, 14.517], [6.692, 9.7, 15.174], [9.535, 4.066, 20.135], [8.65, 2.357, 19.538], [7.986, 5.498, 19.713], [7.137, 9.151, 23.305], [6.546, 5.786, 18.31], [3.489, 0.125, 18.265], [4.551, 7.402, 22.201], [4.523, 5.51, 15.175], [0.201, 0.105, 18.089], [2.28, 2.874, 15.482], [1.73, 7.126, 19.7], [5.664, 5.651, 21.916], [3.135, 2.153, 21.719], [0.744, 0.398, 23.731], [3.135, 5.655, 21.719], [4.085, 6.061, 17.688], [8.434, 3.903, 23.68], [3.193, 5.729, 19.549], [1.889, 5.649, 23.306], [5.993, 3.903, 23.73], [0.414, 9.15, 21.918], [4.427, 7.239, 20.063], [7.138, 5.651, 23.306], [1.888, 2.149, 23.306], [8.389, 3.148, 17.695], [7.138, 2.151, 23.306], [0.743, 3.9, 23.734], [3.184, 3.901, 23.674], [1.774, 10.124, 19.134], [3.145, 2.279, 18.201], [8.385, 2.153, 21.722], [5.917, 5.052, 16.587], [6.991, 1.333, 18.852], [3.185, 7.402, 23.677], [9.801, 7.399, 22.206], [4.552, 3.903, 22.202], [9.418, 0.302, 19.882], [7.088, 7.449, 19.973], [10.189, 7.433, 13.203], [5.33, 2.597, 19.188], [0.413, 5.65, 21.919], [4.062, 8.823, 17.714], [7.461, 1.997, 14.895], [9.578, 7.198, 20.033], [0.413, 2.15, 21.921], [5.618, 7.677, 18.46], [4.269, 4.06, 20.072], [6.988, 3.676, 19.927], [0.745, 7.399, 23.731], [1.89, 9.148, 23.305], [9.801, 3.899, 22.207], [10.194, 1.537, 14.398], [8.434, 7.402, 23.681], [8.434, 0.4, 23.679], [9.936, 8.714, 18.096], [8.42, 8.887, 19.583], [4.553, 0.403, 22.203], [8.282, 6.835, 12.764], [5.663, 9.152, 21.915], [1.572, 0.657, 16.645], [8.385, 5.654, 21.721], [7.778, 4.865, 15.877], [5.127, 0.726, 16.905], [6.547, 8.55, 10.791], [4.448, 8.292, 14.579], [8.06, 4.617, 13.37], [2.394, 6.144, 13.986], [7.012, 0.626, 16.778], [6.604, 0.793, 13.332], [5.962, 7.354, 16.395], [6.922, 7.31, 14.036], [8.905, 2.979, 13.873], [1.618, 4.975, 18.223], [8.904, 0.453, 16.888], [9.287, 5.622, 17.92], [6.995, 9.259, 18.176], [3.283, 6.898, 15.756], [4.256, 9.591, 12.025], [4.553, 0.67, 19.829], [2.428, 1.712, 12.986], [1.922, 8.826, 20.393], [1.551, 3.052, 17.218], [10.255, 3.905, 16.028], [5.506, 3.326, 17.364]]}, "structure_after_r2SCAN": {"cell_angstrom": [10.5, 10.5, 29.0], "elements": "Si Si O O Si O Si O O O O O Si O O O Si O O O O Si O O Si O O O O O Si O O O O O O Si O O Si O O O Si O O O O O O Si O Si O O O Si O Si Si O Si Si Si Si Si O Si O Si O O O O Hf O Hf O O Hf O O Hf Hf Hf O Hf Hf O Hf O O O O O O O O Hf Hf O O O Hf Hf O Hf O O O O O Hf O O Hf Hf O O O Hf O O O O O Hf O O O Hf Hf O O O O Hf Hf Hf O O O O O Li O O O U Li O O U O O O O U Li O O Li U O O", "tags": "1110110010101001010011110011100110001110111001110010000001111010000001102221222211111211211112222121222122122211211222111121112111222122112121211111111111111111111111", "positions_angstrom": [[2.525, 6.129, 12.418], [10.434, 4.539, 11.38], [9.53, 7.671, 9.979], [8.092, 8.083, 7.734], [0.205, 2.801, 9.035], [1.508, 9.537, 13.843], [3.524, 4.917, 7.759], [3.116, 3.634, 6.814], [3.212, 0.762, 10.652], [4.098, 6.416, 5.267], [4.237, 3.068, 11.511], [0.769, 2.7, 5.838], [0.995, 8.53, 12.7], [2.774, 8.664, 6.237], [2.64, 6.227, 7.4], [8.816, 10.202, 9.852], [5.498, 5.743, 5.899], [0.325, 4.185, 9.857], [1.29, 6.825, 5.311], [4.812, 10.078, 5.831], [5.237, 9.675, 10.305], [4.458, 4.424, 10.697], [1.153, 5.473, 11.836], [5.107, 1.67, 9.153], [6.309, 0.128, 6.025], [5.06, 5.32, 7.406], [1.94, 6.681, 16.694], [3.866, 5.632, 11.642], [3.573, 4.526, 9.326], [6.863, 2.955, 7.468], [2.055, 2.389, 6.794], [7.642, 1.981, 9.661], [0.578, 1.496, 18.629], [10.346, 6.828, 7.652], [1.585, 2.335, 8.352], [8.13, 5.674, 8.746], [8.323, 1.196, 12.064], [9.45, 9.088, 10.805], [4.683, 0.691, 12.807], [6.619, 6.899, 5.843], [8.732, 1.194, 10.518], [10.192, 1.775, 10.156], [7.047, 6.857, 10.932], [3.594, 10.123, 8.266], [2.75, 7.057, 6.006], [8.845, 5.213, 11.24], [6.084, 4.552, 10.316], [8.293, 8.865, 11.93], [6.418, 1.572, 5.266], [9.166, 7.465, 5.411], [0.386, 9.408, 11.444], [3.431, 10.082, 6.66], [10.021, 4.987, 5.901], [7.791, 7.989, 6.126], [2.642, 0.963, 6.296], [6.151, 4.342, 5.292], [6.517, 0.387, 7.61], [9.382, 3.727, 16.898], [2.338, 7.742, 12.161], [4.335, 0.261, 9.573], [3.662, 1.614, 11.997], [9.66, 3.036, 7.821], [7.412, 5.47, 10.227], [9.029, 7.041, 8.573], [10.364, 6.546, 6.041], [6.956, 3.012, 5.835], [6.589, 1.735, 8.496], [8.534, 3.008, 5.439], [9.867, 3.431, 6.246], [10.167, 3.457, 12.521], [6.344, 7.579, 15.036], [7.341, 9.453, 5.573], [6.336, 6.738, 23.724], [8.729, 8.487, 21.717], [3.529, -0.263, 23.672], [0.747, 6.226, 18.391], [6.007, 1.488, 21.913], [10.146, -0.266, 22.202], [6.336, -0.262, 23.724], [3.479, 8.489, 21.715], [1.609, 0.917, 14.414], [7.045, 9.003, 15.283], [9.87, 3.41, 20.122], [8.989, 1.691, 19.554], [8.331, 4.811, 19.708], [7.48, 8.487, 23.302], [6.952, 5.059, 18.205], [3.973, -0.641, 18.361], [4.894, 6.738, 22.198], [4.79, 4.812, 15.167], [0.48, -0.527, 18.039], [2.714, 2.412, 15.593], [2.107, 6.527, 19.711], [6.007, 4.987, 21.912], [3.478, 1.489, 21.715], [1.087, -0.266, 23.728], [3.478, 4.991, 21.715], [4.464, 5.333, 17.663], [8.777, 3.239, 23.676], [3.544, 5.094, 19.594], [2.232, 4.985, 23.302], [6.336, 3.239, 23.726], [0.757, 8.486, 21.914], [4.822, 6.574, 20.03], [7.481, 4.987, 23.303], [2.232, 1.485, 23.302], [8.761, 2.498, 17.693], [7.481, 1.487, 23.303], [1.086, 3.236, 23.73], [3.527, 3.238, 23.67], [2.134, 9.433, 18.934], [3.567, 1.454, 18.238], [8.728, 1.489, 21.718], [6.301, 4.312, 16.505], [7.332, 0.669, 18.827], [3.528, 6.738, 23.674], [10.144, 6.735, 22.203], [4.895, 3.239, 22.198], [9.754, -0.37, 19.844], [7.454, 6.734, 19.931], [10.302, 7.491, 13.103], [5.664, 1.925, 19.207], [0.756, 4.986, 21.916], [4.43, 8.053, 17.64], [7.427, 1.301, 14.884], [9.936, 6.543, 20.039], [0.756, 1.486, 21.917], [6.024, 6.94, 18.423], [4.614, 3.398, 20.053], [7.319, 3.005, 19.911], [1.088, 6.735, 23.727], [2.233, 8.484, 23.301], [10.144, 3.235, 22.203], [10.193, 1.336, 14.321], [8.777, 6.738, 23.677], [8.778, -0.264, 23.675], [10.272, 8.063, 18.089], [8.758, 8.218, 19.57], [4.896, -0.261, 22.199], [8.447, 7.003, 12.501], [6.006, 8.488, 21.912], [1.533, 0.341, 16.494], [8.728, 4.99, 21.717], [8.255, 4.078, 15.759], [5.424, 0.003, 16.926], [6.648, 8.642, 10.423], [4.755, 7.693, 14.677], [7.458, 3.641, 13.211], [2.602, 5.935, 14.03], [7.313, 0.012, 16.758], [6.467, 0.594, 13.133], [6.343, 6.577, 16.322], [7.188, 6.789, 13.912], [8.713, 2.525, 13.799], [1.992, 4.317, 18.345], [9.206, -0.171, 16.863], [9.612, 4.999, 17.914], [7.319, 8.575, 18.169], [3.658, 6.263, 15.838], [4.226, 9.522, 11.918], [4.989, -0.082, 19.911], [2.292, 1.829, 12.847], [2.196, 8.246, 20.397], [1.939, 2.384, 17.36], [10.816, 3.31, 16.267], [5.893, 2.622, 17.351]]}, "run_times": ["melt and quench of 2 cells with the learned potential PET-MAD, 64 runs (166 atoms): 2,204 to 5,526 s each on 4 vCPUs (AMD EPYC, Intel Xeon).", "r²SCAN relaxation, 127 runs (166 atoms): 460 to 5,782 s each on 16 vCPUs (AMD EPYC, Intel Xeon).", "HSE06 single point, 4 runs (166 atoms): 668 to 1,312 s each on 16 vCPUs (AMD EPYC, Intel Xeon)."]}